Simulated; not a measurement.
{"material": "amorphous Si₀.₉Al₀.₁O₁.₉₅ on monolayer WS₂", "family": "amorphous insulators on monolayer channels", "design": {"channel": "WS2", "host": "Si", "guest": "Al", "share": 0.1, "nitrogen": 0}, "what": "one cell of amorphous Si₀.₉Al₀.₁O₁.₉₅", "formula": "Al4O78Si36", "method": "Quenched from the melt with the learned potential PET-MAD, which also gave the vibrations, and relaxed with its cell in r²SCAN (our DFT code). The gap with vibrations is from one snapshot, so its difference from the gap at rest is noisy. A gap is at Γ. It passes over one filled level for every 20 anions, and up to as many empty ones that are spread over fewer than ten atoms. The optical permittivity is from r²SCAN in VASP.", "check_against_measurements": {"summary": "This method failed its check, against 20 barriers for holes by photoemission on MoS₂ and WS₂ of one or more layers. A change of insulator was 1.31 eV off (root mean square), where 0.5 was allowed and predicting no change gives 1.28. The values were 1.0 eV off, and the worst, one each of TiO₂ and ZnO, 2.5 eV. Three changes of channel on silica were 0.95 eV off, against 0.57. Six conduction edges by internal photoemission were from 0.4 eV too low to 1.4 eV too high. These figures are from before hydrogen was tethered to the anions in the melt. The channel's gap, which the barrier for electrons subtracts, is unchecked, as are the density, the permittivity and the bonds.", "properties": {}}, "caveats": ["By our own rule, a cell is partly crystallised if its cations' strongest Bragg peak is over half a perfect crystal's. Glassy ones have 0.15 to 0.4 of it, and some lie between.", "The hybrid's gaps of these glasses can miss those of real films by about 2 eV either way. Silica's is 9.9 eV against a measured 8.9 (Afanas'ev and Stesmans, 2000)."], "quench_ps": 13.8, "partly_crystallised": false, "density_g_cm3": 2.116, "optical_permittivity_zz": 2.08, "gap_ev": {"r2scan": 5.355, "hse06": 6.447, "dielectric_dependent_pbe0": 9.572, "dielectric_dependent_pbe0_with_vibrations": 9.475}, "cations": {"Al": {"anions_around": 3.5, "median_bond_angstrom": 1.725}, "Si": {"anions_around": 3.972, "median_bond_angstrom": 1.619}}, "largest_force_left_ev_angstrom": 0.051, "structure_from_learned_potential": {"lattice_angstrom": [[12.281, 0.0, 0.0], [0.0, 12.281, 0.0], [0.0, 0.0, 12.281]], "sites_fractional": [["O", 0.9304, 0.9531, 0.5309], ["Si", 0.9283, 0.9081, 0.4084], ["Si", 0.7917, 0.7464, 0.7434], ["Al", 0.4283, 0.8326, 0.6246], ["O", 0.0351, 0.7701, 0.8725], ["O", 0.9192, 0.7755, 0.3971], ["O", 0.773, 0.2543, 0.9686], ["O", 0.3494, 0.0404, 0.9688], ["O", 0.9998, 0.5693, 0.9474], ["Si", 0.7286, 0.7573, 0.9726], ["O", 0.043, 0.5895, 0.6169], ["Si", 0.8167, 0.4552, 0.415], ["O", 0.6566, 0.269, 0.7901], ["O", 0.3886, 0.0927, 0.1687], ["Si", 0.0091, 0.1032, 0.7953], ["Si", 0.3637, 0.8199, 0.2313], ["O", 0.8176, 0.9598, 0.3586], ["Si", 0.9481, 0.6758, 0.9007], ["O", 0.8702, 0.7373, 0.006], ["Si", 0.1525, 0.5616, 0.6877], ["O", 0.1464, 0.1027, 0.4559], ["O", 0.8668, 0.6537, 0.8023], ["O", 0.8763, 0.4894, 0.5285], ["O", 0.3815, 0.8301, 0.8997], ["O", 0.0322, 0.9578, 0.3443], ["O", 0.7011, 0.4057, 0.4534], ["Si", 0.17, 0.3777, 0.4282], ["O", 0.0754, 0.4086, 0.5155], ["Si", 0.4805, 0.5521, 0.3787], ["O", 0.4539, 0.322, 0.8112], ["O", 0.2998, 0.7022, 0.2376], ["O", 0.5927, 0.5289, 0.5965], ["Si", 0.3467, 0.7577, 0.0074], ["O", 0.6934, 0.9983, 0.1918], ["O", 0.0549, 0.8274, 0.0702], ["O", 0.768, 0.0463, 0.9948], ["O", 0.5911, 0.623, 0.3812], ["O", 0.9681, 0.3233, 0.1622], ["Si", 0.5883, 0.6302, 0.6791], ["Si", 0.8506, 0.146, 0.9618], ["O", 0.3627, 0.8491, 0.1019], ["O", 0.8746, 0.8857, 0.1654], ["O", 0.0764, 0.8275, 0.6122], ["Si", 0.3497, 0.5945, 0.1742], ["Si", 0.2496, 0.41, 0.0543], ["O", 0.4475, 0.5488, 0.2504], ["Al", 0.0391, 0.2766, 0.0485], ["Si", 0.5404, 0.2658, 0.7253], ["Si", 0.1897, 0.7635, 0.6136], ["O", 0.7308, 0.8007, 0.8487], ["O", 0.3934, 0.615, 0.4566], ["O", 0.1074, 0.339, 0.3211], ["O", 0.2032, 0.6904, 0.5026], ["Si", 0.316, 0.9486, 0.8827], ["O", 0.5509, 0.0226, 0.037], ["O", 0.1814, 0.3017, 0.0764], ["Si", 0.9845, 0.2995, 0.2868], ["Si", 0.2665, 0.156, 0.4768], ["O", 0.2677, 0.4948, 0.1562], ["O", 0.3736, 0.3936, 0.0057], ["O", 0.1097, 0.4805, 0.7785], ["O", 0.2522, 0.2872, 0.477], ["Si", 0.7045, 0.3351, 0.8937], ["Si", 0.2726, 0.5783, 0.493], ["O", 0.3454, 0.9972, 0.7655], ["Si", 0.4653, 0.328, 0.9434], ["Si", 0.4395, 0.0925, 0.047], ["O", 0.7556, 0.4523, 0.8726], ["O", 0.017, 0.5868, 0.4003], ["O", 0.2194, 0.7269, 0.9872], ["O", 0.8851, 0.1229, 0.8337], ["O", 0.5877, 0.392, 0.9569], ["O", 0.7059, 0.6929, 0.6633], ["O", 0.3118, 0.9244, 0.2904], ["O", 0.8705, 0.8327, 0.6884], ["Si", 0.5904, 0.4198, 0.5247], ["Si", 0.1265, 0.8146, 0.9578], ["O", 0.9623, 0.1541, 0.0266], ["O", 0.9505, 0.6862, 0.2084], ["O", 0.4759, 0.2111, 0.002], ["O", 0.1922, 0.6838, 0.7216], ["O", 0.3225, 0.1164, 0.5884], ["Si", 0.772, 0.9096, 0.2477], ["O", 0.1863, 0.92, 0.9054], ["Si", 0.0032, 0.5186, 0.5153], ["Al", 0.6444, 0.534, 0.9075], ["O", 0.4974, 0.4323, 0.4308], ["Si", 0.0758, 0.4659, 0.9054], ["O", 0.4794, 0.9598, 0.6072], ["Si", 0.9233, 0.656, 0.3371], ["O", 0.1108, 0.17, 0.8158], ["O", 0.1904, 0.485, 0.9649], ["O", 0.5719, 0.5869, 0.8012], ["O", 0.0132, 0.3583, 0.9347], ["Si", 0.0838, 0.0804, 0.3398], ["O", 0.4858, 0.8045, 0.2742], ["O", 0.2367, 0.4895, 0.4027], ["Si", 0.3069, 0.0555, 0.2658], ["O", 0.4964, 0.7171, 0.6473], ["O", 0.0083, 0.9932, 0.7263], ["O", 0.2918, 0.8421, 0.6166], ["O", 0.4988, 0.1432, 0.7088], ["Si", 0.9427, 0.7846, 0.1219], ["O", 0.6803, 0.8541, 0.0432], ["O", 0.2538, 0.518, 0.6117], ["Al", 0.6, 0.7356, 0.304], ["O", 0.6768, 0.6414, 0.9947], ["O", 0.719, 0.7923, 0.2699], ["Si", 0.973, 0.9001, 0.6422], ["O", 0.8192, 0.5711, 0.3428], ["O", 0.5579, 0.3214, 0.6068], ["O", 0.8878, 0.3616, 0.3553], ["Si", 0.4106, 0.056, 0.665], ["O", 0.3992, 0.6455, 0.057], ["O", 0.988, 0.1683, 0.3178], ["Si", 0.673, 0.9866, 0.0619], ["O", 0.1783, 0.0825, 0.2454], ["O", 0.344, 0.1188, 0.3754]]}, "structure_after_r2scan": {"lattice_angstrom": [[12.366, -0.078, 0.463], [-0.078, 12.002, 0.339], [0.463, 0.339, 12.545]], "sites_fractional": [["O", 0.9132, 0.9499, 0.5254], ["Si", 0.9195, 0.9098, 0.4055], ["Si", 0.8113, 0.7525, 0.7546], ["Al", 0.4409, 0.845, 0.6186], ["O", 0.0432, 0.7749, 0.8801], ["O", 0.9058, 0.7755, 0.3986], ["O", 0.7689, 0.2469, 0.9595], ["O", 0.368, 0.0406, 0.9543], ["O", 0.0072, 0.5684, 0.9604], ["Si", 0.7351, 0.7507, 0.9777], ["O", 0.0302, 0.5803, 0.6183], ["Si", 0.8145, 0.4474, 0.4266], ["O", 0.6428, 0.2569, 0.7978], ["O", 0.3875, 0.0763, 0.1613], ["Si", 0.0213, 0.1123, 0.7808], ["Si", 0.3525, 0.811, 0.2284], ["O", 0.8215, 0.9725, 0.3488], ["Si", 0.9555, 0.6761, 0.911], ["O", 0.872, 0.7324, 0.0152], ["Si", 0.1411, 0.5707, 0.6808], ["O", 0.1489, 0.0901, 0.4577], ["O", 0.878, 0.6547, 0.8179], ["O", 0.8705, 0.473, 0.5367], ["O", 0.3863, 0.8253, 0.9045], ["O", 0.0343, 0.9526, 0.3471], ["O", 0.6951, 0.4004, 0.4631], ["Si", 0.1648, 0.3801, 0.4221], ["O", 0.0715, 0.4014, 0.5167], ["Si", 0.4719, 0.5444, 0.3728], ["O", 0.4464, 0.3268, 0.8284], ["O", 0.2916, 0.6884, 0.246], ["O", 0.6097, 0.555, 0.5853], ["Si", 0.3404, 0.7513, 0.0129], ["O", 0.6932, 0.0015, 0.1854], ["O", 0.053, 0.8278, 0.0722], ["O", 0.7723, 0.0329, 0.9858], ["O", 0.5841, 0.612, 0.3484], ["O", 0.9657, 0.3168, 0.1724], ["Si", 0.608, 0.645, 0.6773], ["Si", 0.8529, 0.1423, 0.9598], ["O", 0.3418, 0.8447, 0.1022], ["O", 0.8696, 0.8854, 0.164], ["O", 0.0938, 0.8637, 0.5878], ["Si", 0.3386, 0.58, 0.1828], ["Si", 0.244, 0.4027, 0.0603], ["O", 0.4271, 0.5222, 0.2569], ["Al", 0.0322, 0.2697, 0.0571], ["Si", 0.5293, 0.2722, 0.7391], ["Si", 0.194, 0.7801, 0.5916], ["O", 0.7461, 0.8072, 0.8575], ["O", 0.39, 0.6212, 0.4455], ["O", 0.1023, 0.3528, 0.3193], ["O", 0.1974, 0.7028, 0.4878], ["Si", 0.3251, 0.9463, 0.8813], ["O", 0.5548, 0.0068, 0.0357], ["O", 0.1727, 0.2913, 0.0817], ["Si", 0.9848, 0.2997, 0.2946], ["Si", 0.2668, 0.1504, 0.4691], ["O", 0.2514, 0.4863, 0.1592], ["O", 0.3731, 0.3859, 0.0238], ["O", 0.1118, 0.4944, 0.7858], ["O", 0.2473, 0.2838, 0.4574], ["Si", 0.6998, 0.3268, 0.8861], ["Si", 0.2656, 0.5881, 0.4828], ["O", 0.3462, 0.9842, 0.7567], ["Si", 0.4657, 0.3274, 0.9547], ["Si", 0.4462, 0.0803, 0.0421], ["O", 0.7545, 0.4446, 0.8497], ["O", 0.0111, 0.5877, 0.4072], ["O", 0.2162, 0.7187, 0.9909], ["O", 0.902, 0.1283, 0.8358], ["O", 0.5883, 0.3913, 0.9553], ["O", 0.7305, 0.704, 0.6745], ["O", 0.3026, 0.912, 0.2944], ["O", 0.9014, 0.8386, 0.7032], ["Si", 0.5884, 0.4365, 0.5344], ["Si", 0.1298, 0.8134, 0.9628], ["O", 0.9503, 0.1516, 0.0339], ["O", 0.9466, 0.6843, 0.2158], ["O", 0.4873, 0.2058, 0.0073], ["O", 0.1734, 0.6991, 0.7009], ["O", 0.3193, 0.1191, 0.5808], ["Si", 0.7706, 0.9189, 0.2497], ["O", 0.1956, 0.9229, 0.9131], ["Si", 0.9959, 0.5108, 0.5206], ["Al", 0.6509, 0.5316, 0.8969], ["O", 0.4933, 0.4368, 0.451], ["Si", 0.0833, 0.4671, 0.9121], ["O", 0.486, 0.9792, 0.5969], ["Si", 0.9189, 0.6554, 0.3451], ["O", 0.1285, 0.1611, 0.8079], ["O", 0.1979, 0.4782, 0.9636], ["O", 0.5808, 0.589, 0.7955], ["O", 0.0186, 0.3548, 0.9417], ["Si", 0.0883, 0.0767, 0.3468], ["O", 0.4784, 0.8008, 0.2498], ["O", 0.2316, 0.4977, 0.3998], ["Si", 0.307, 0.0468, 0.2663], ["O", 0.523, 0.7399, 0.6475], ["O", 0.0079, 0.0303, 0.6868], ["O", 0.3102, 0.8377, 0.591], ["O", 0.4782, 0.1557, 0.7106], ["Si", 0.9383, 0.7827, 0.1252], ["O", 0.682, 0.8386, 0.0559], ["O", 0.2426, 0.5274, 0.6031], ["Al", 0.5902, 0.7406, 0.2906], ["O", 0.6829, 0.6293, 0.988], ["O", 0.709, 0.8055, 0.2906], ["Si", 0.9815, 0.9198, 0.6266], ["O", 0.8159, 0.5687, 0.3575], ["O", 0.5523, 0.3473, 0.6307], ["O", 0.8854, 0.3558, 0.3649], ["Si", 0.4064, 0.0643, 0.6578], ["O", 0.3934, 0.6391, 0.066], ["O", 0.9948, 0.1675, 0.3342], ["Si", 0.6752, 0.9759, 0.0622], ["O", 0.1836, 0.0855, 0.2498], ["O", 0.3462, 0.1096, 0.3689]]}, "run_times": ["r²SCAN and HSE06 on the channel in our DFT code, 2 runs (3 to 12 atoms): 22 to 28 s each on 16 vCPUs (AMD EPYC, Intel Xeon).", "melt, quench and vibrations of the glass with PET-MAD, 6 runs (118 atoms): 2,426 to 2,746 s each on 4 vCPUs (AMD EPYC).", "r²SCAN relaxation of the glass in our DFT code, 6 runs (118 atoms): 82 to 181 s each on 16 vCPUs (AMD EPYC, Intel Xeon).", "levels of the glass in our DFT code, once with HSE06 and twice with dielectric-dependent PBE0, 6 runs (118 atoms): 219 to 574 s each on 16 vCPUs (AMD EPYC, Intel Xeon).", "melt and quench of the film with PET-MAD, 16 runs (139 atoms): 1,039 to 2,662 s each on 4 vCPUs (AMD EPYC, Intel Xeon).", "relaxation of the sheet on the film with PET-MAD and D3, 16 runs (175 atoms): 372 to 1,192 s each on 4 vCPUs (AMD EPYC).", "r²SCAN+rVV10 relaxation of the stack in our DFT code, 16 runs (175 atoms): 63 to 124 s each on 16 vCPUs (AMD EPYC, Intel Xeon)."]}